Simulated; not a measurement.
{"subject": "ZnO with Sc on 1.39% of the Zn sites (5.9×10²⁰ cm⁻³)", "series": ["Dopants on 1.39% of the Zn sites of ZnO (5.9×10²⁰ cm⁻³)", "Sc on Zn in ZnO"], "host": {"name": "ZnO", "space_group": "P6_3mc", "conventional_vectors_ang": {"a": [3.235, 0.0, 0.0], "b": [-1.618, 2.802, 0.0], "c": [0.0, 0.0, 5.212]}, "about": "Its lattice was relaxed beforehand in our DFT code, with r²SCAN.", "conduction_edge_at": "Γ", "valence_edge_at": "Γ"}, "cell": {"about": "One neutral dopant in a periodic cell with the undoped lattice, so the dopants form an ordered array, all of them substitutional, with no pairs, clusters or compensating defects. It doesn't show whether so much can be dissolved, or how much of it would be active in a real sample. In particular, one neutral dopant can't form a negative DX centre by taking another's electron.", "formula": "Zn71O72Sc", "nearest_dopants_apart_ang": 11.2, "vectors_ang": [[-9.706, -5.604, 0.0], [-9.706, 5.604, 0.0], [0.0, 0.0, -15.635]]}, "structure": {"method": "r²SCAN in VASP 6.6.1 (our patched build), on a k-mesh of 3×3×3, through Γ, with our own optimiser. PBEsol first relaxed 6 starts with no symmetry in a cell of 72 atoms: the dopant on its site, with its neighbours moved out or in, with a bond broken in either of two ways, and shaken. r²SCAN then relaxed the lowest few there, each with the symmetry that it nearly had, and the best once more with no symmetry and a bond stretched. The lowest, and up to three others that might be lower at this concentration, were then relaxed in this cell. A form with less symmetry is taken only if it's lower by about 0.03 eV. In r²SCAN, a dopant whose valence differs from the replaced atom's began with a moment, and unless one is given lost it, or was lower without it. A hybrid's own relaxation, which wasn't run, might trap a carrier that this leaves free.", "site": "Zn site, beside 4 O", "point_group": "3m", "keeps_the_site's_symmetry": true, "dopant's_move_ang": 0.05, "bonds_ang": ["O 1.992", "O 1.992", "O 1.992", "O 2.001"], "the_replaced_atom's_bonds_ang": ["O 1.971", "O 1.971", "O 1.971", "O 1.978"], "atoms_near_the_dopant_ang": ["Sc 0.000 0.000 0.000", "O -1.647 -0.951 -0.592", "O 0.000 1.902 -0.592", "O 1.647 -0.951 -0.592", "O 0.000 0.000 2.001", "O 0.000 0.000 -3.111", "Zn -1.656 -0.956 -2.618", "Zn 0.000 1.912 -2.618", "Zn 1.656 -0.956 -2.618", "Zn -1.644 -0.949 2.692", "Zn 0.000 1.898 2.692", "Zn 1.644 -0.949 2.692", "Zn -3.294 0.000 0.048", "Zn 1.647 -2.853 0.048", "Zn -1.647 -2.853 0.048", "Zn 1.647 2.853 0.048", "Zn -1.647 2.853 0.048", "Zn 3.294 0.000 0.048", "O 0.000 -3.715 -0.586", "O 3.217 1.857 -0.586", "O -3.217 1.857 -0.586", "O -3.228 -0.001 2.016", "O 1.615 -2.795 2.016", "O -1.615 -2.795 2.016", "O 1.613 2.796 2.016", "O -1.613 2.796 2.016", "O 3.228 -0.001 2.016"]}, "lattice_strain": {"method": "r²SCAN in VASP 6.6.1 (our patched build): the doped cell's stress, less the undoped cell's and corrected for the plane waves' cutoff and the forces left on its atoms, over the host's stiffness. This is the strain that would free the cell, to first order, averaged over the dopant's orientations. It includes the free carriers' own effect. The bands below are at the undoped lattice, and the gap's further change is the undoped host's under this strain, in r²SCAN.", "known_error": "Against measured lattices, for 17 dopants in Si, Ge, diamond, GaAs, GaSb and two oxides, the median error in the strain over the dopants' density was 0.25 Å³, or 9%, with every sign right, which passed our check. In those oxides, Nb's in SrTiO₃ was 1% too large, and Sn's in In₂O₃ 37% too small. It has no layered host.", "mean_linear_strain_percent": 0.147, "by_axis_percent": {"across c": 0.167, "along c": 0.108}, "linear_strain_over_the_dopants'_density_ang3": 2.5, "gap's_further_change_eV": -0.006}, "bands": {"method": "Each method is a self-consistent run in VASP 6.6.1 (our patched build) on the structure above, with a Gaussian smearing of 0.08 eV and no spin–orbit coupling. Our own script unfolds its orbitals by projecting them on the host's Bloch states. A doped cell's band edge is where most of the weight of the host's edge state has gone, so the dopant's own states may lie in the gap beyond it. Where the dopant splits degenerate states, an edge or valley is the mean of those that fold onto one k-point of the cell. Changes are from the same cell with no dopant, and an edge's own shift is against the mean potential at the cores of the host's atoms beyond the dopant's neighbours. A share on an atom is that of the weight within all the atoms' spheres. Carriers count as free where over half of their orbital (or 35%, if that gives a whole number of them) lies on the host's few states nearest the edge, or nearly all on its nearest dozen, and the edge itself holds some. Two filled orbitals that share one such state evenly count as one. The plane waves reach 430 eV, with the PAW files O_GW, Sc_sv and Zn_GW. The undoped host's Fermi surface for that many carriers comes from fine k-meshes of its primitive cell, in the same method, at 0 K, and gives the rigid bands' values. The unfolded band's shift and slope at one pair of k-points then give the values with the dopant, and those with the same carriers in a uniform background in its place. Those points lie away from the array's Bragg planes, on HSE06's surface for the nearest of 0.5, 1, 2 or 3 carriers in the cell. An ordered array also slows an orbital just by mixing in the host's states that it folds nearby, as a random alloy wouldn't. So the slope is divided by that which the same mixture of up to 14 of the nearest would have in the rigid bands. The Fermi level and the edges keep the array's repulsion between those states, except among nearly level ones, whose mean is taken. The optical mass is ne²/ε₀ωp², with ωp unscreened, so a measured plasma edge lies lower by about √ε∞. It has no enhancement by phonons. None of these functionals has the carriers' dynamical screening, which narrows a real doped crystal's gap, and only the hybrid has part of their exchange. The absorption edge is the lowest vertical transition that the carriers don't block, whether or not it's allowed, with no excitons or band tails. The band that holds no carriers is taken to shift as its edge does. The array folds host states near the conduction edge onto each other, and the dopant's self-consistent potential mixes them. The scattering potential is the root-mean-square matrix element between those that first become nearly level, about 0.54 eV from the edge and 0.40 Å⁻¹ apart, times the cell's volume. Where a second band is nearly level at the same wavevector, the mean includes the element with it too, which may be zero by symmetry. In the Born approximation the rate of scattering between them goes as its square. It isn't a mobility, and says nothing of scattering between other states. It's left out where the dopant mixes them strongly with further levels. Levels are from the doped cell's valence edge, and their ranges are over the k-points that were run. The dopant's own are the states with over a quarter of their weight on it, within the energies that were looked at.", "known_error": "The masses missed our check against measured plasma energies: for 10 pairs of host and dopant, HSE06's median error was 32%, and the meta-GGAs' 19 to 34%. In HSE06, Mo in In₂O₃ got no mass, and counts as a miss. P in Ge was within 1%, Sn in In₂O₃ about 10% too light, C in GaAs 45% too heavy, and Nb in SrTiO₃ 65% too light. Two labs' masses for Al in ZnO themselves differ by a factor of 1.8. The rise of the absorption edge, or of the Fermi level over the valence edge, missed our check: for 10 donors in oxides and GaN, HSE06's was always above the measured one, by a median of 0.24 eV, or 82%, and the meta-GGAs' by 0.23 to 0.29 eV. It had the right order in 39 of the 41 pairs of one lab's samples that differ by over 0.05 eV. The gap's narrowing by carriers missed our check: for Si in β-Ga₂O₃ and Zn in GaAs, HSE06 gave only about 12% of that inferred from measurements, and the meta-GGAs about 5%. In our tests on F in ZnO and Al in Si, a cutoff of 620 eV with finer grids moved the meta-GGAs' change of gap, Fermi level and mass by at most 1%. For Al in 54 atoms of Si, a finer k-mesh moved HSE06's by 3%, 1% and under 1%. The array's shape matters. For 147 dopants in two shapes of cell, scaled to one concentration, r²SCAN's change of gap differed by a median of 0.012 eV (28% of it), and for one in ten by over 0.04 eV, or more than its own size. Between two shapes of cell, for 120 donors and acceptors in r²SCAN, the dopant's effect on the Fermi level differed by a median of 0.006 eV (2% of its depth), and for one in ten by over 0.04 eV (9%). Its effect on the mass differed by under 4% of the mass for nine in ten.", "r²SCAN, a meta-GGA": {"k_mesh": "3×3×3, through Γ", "spin": "It was run without spin.", "outcome": "Each dopant gives 1 free electron to the host's conduction band, or 5.9×10²⁰ cm⁻³.", "undoped_gap_eV": 1.232, "gap_change_eV": 0.029, "conduction_edge": {"shift_eV": 0.007, "weight_kept_percent": 99, "on_the_dopant_percent": 0.6}, "valence_edge": {"shift_eV": -0.022, "weight_kept_percent": 96, "on_the_dopant_percent": 0.1, "split_between": [{"shift_eV": -0.272, "weight_percent": 11}, {"shift_eV": 0.011, "weight_percent": 84}]}, "free_electrons": {"with_the_dopant": {"fermi_level_above_the_conduction_edge_eV": 0.854, "fermi_level_above_the_valence_edge_eV": 2.115, "absorption_edge's_rise_eV": 0.97, "optical_mass_in_electron_masses": 0.398, "unscreened_plasma_energy_eV": 1.43}, "undoped_in_a_uniform_background": {"gap_change_eV": -0.012, "fermi_level_above_the_conduction_edge_eV": 0.872, "absorption_edge's_rise_eV": 0.946, "optical_mass_in_electron_masses": 0.395, "unscreened_plasma_energy_eV": 1.43}, "undoped_with_rigid_bands": {"fermi_level_above_the_conduction_edge_eV": 0.869, "absorption_edge's_rise_eV": 0.955, "optical_mass_in_electron_masses": 0.395, "optical_mass_by_axis": {"across c": 0.401, "along c": 0.384}, "unscreened_plasma_energy_eV": 1.43, "states_at_the_fermi_level_per_eV_cm3": 1.4e+21}, "rigid_bands'_change_with_spin_orbit_coupling": {"fermi_level's_depth_eV": 0.0, "optical_mass_percent": 0}}, "band_at_the_fermi_surface": {"slope_over_the_undoped_band's": 0.99, "with_only_the_seven_nearest_put_down_to_the_array": 0.99, "with_the_array's_own_slowing": 0.99, "weight_kept_percent": 99, "on_the_dopant_percent": 0.5, "mostly_in_its_shell": "s", "on_the_replaced_atom_when_undoped_percent": 0.6}, "scattering_potential_for_electrons_eV_ang3": 17.0}, "TASK, a meta-GGA made for band gaps": {"k_mesh": "3×3×3, through Γ", "spin": "It was run without spin.", "outcome": "Each dopant gives 1 free electron to the host's conduction band, or 5.9×10²⁰ cm⁻³.", "undoped_gap_eV": 2.066, "gap_change_eV": 0.012, "conduction_edge": {"shift_eV": -0.009, "weight_kept_percent": 99, "on_the_dopant_percent": 0.4}, "valence_edge": {"shift_eV": -0.021, "weight_kept_percent": 96, "on_the_dopant_percent": 0.1, "split_between": [{"shift_eV": -0.28, "weight_percent": 11}, {"shift_eV": 0.014, "weight_percent": 84}]}, "free_electrons": {"with_the_dopant": {"fermi_level_above_the_conduction_edge_eV": 0.778, "fermi_level_above_the_valence_edge_eV": 2.857, "absorption_edge's_rise_eV": 0.879, "optical_mass_in_electron_masses": 0.4, "unscreened_plasma_energy_eV": 1.42}, "undoped_in_a_uniform_background": {"gap_change_eV": -0.029, "fermi_level_above_the_conduction_edge_eV": 0.793, "absorption_edge's_rise_eV": 0.852, "optical_mass_in_electron_masses": 0.397, "unscreened_plasma_energy_eV": 1.43}, "undoped_with_rigid_bands": {"fermi_level_above_the_conduction_edge_eV": 0.789, "absorption_edge's_rise_eV": 0.877, "optical_mass_in_electron_masses": 0.398, "optical_mass_by_axis": {"across c": 0.404, "along c": 0.386}, "unscreened_plasma_energy_eV": 1.43, "states_at_the_fermi_level_per_eV_cm3": 1.4e+21}}, "band_at_the_fermi_surface": {"slope_over_the_undoped_band's": 0.99, "with_only_the_seven_nearest_put_down_to_the_array": 0.99, "with_the_array's_own_slowing": 0.99, "weight_kept_percent": 99, "on_the_dopant_percent": 0.5, "mostly_in_its_shell": "s", "on_the_replaced_atom_when_undoped_percent": 0.7}, "scattering_potential_for_electrons_eV_ang3": 27.0, "dopant's_own_levels": [{"shell": "d", "lies": "in the conduction band", "mean_eV": 5.24, "range_eV": [5.14, 5.27], "filled_percent": 0, "on_the_dopant_percent": 80}], "energies_looked_at_eV": [-1.2, 5.6]}, "LAK, a meta-GGA made for gaps and bonding": {"k_mesh": "3×3×3, through Γ", "spin": "It was run without spin.", "outcome": "Each dopant gives 1 free electron to the host's conduction band, or 5.9×10²⁰ cm⁻³.", "undoped_gap_eV": 1.463, "gap_change_eV": 0.034, "conduction_edge": {"shift_eV": 0.011, "weight_kept_percent": 99, "on_the_dopant_percent": 0.6}, "valence_edge": {"shift_eV": -0.022, "weight_kept_percent": 96, "on_the_dopant_percent": 0.1, "split_between": [{"shift_eV": -0.273, "weight_percent": 11}, {"shift_eV": 0.012, "weight_percent": 84}]}, "free_electrons": {"with_the_dopant": {"fermi_level_above_the_conduction_edge_eV": 0.821, "fermi_level_above_the_valence_edge_eV": 2.317, "absorption_edge's_rise_eV": 0.94, "optical_mass_in_electron_masses": 0.401, "unscreened_plasma_energy_eV": 1.42}, "undoped_in_a_uniform_background": {"gap_change_eV": -0.004, "fermi_level_above_the_conduction_edge_eV": 0.836, "absorption_edge's_rise_eV": 0.918, "optical_mass_in_electron_masses": 0.398, "unscreened_plasma_energy_eV": 1.43}, "undoped_with_rigid_bands": {"fermi_level_above_the_conduction_edge_eV": 0.835, "absorption_edge's_rise_eV": 0.921, "optical_mass_in_electron_masses": 0.398, "optical_mass_by_axis": {"across c": 0.403, "along c": 0.388}, "unscreened_plasma_energy_eV": 1.43, "states_at_the_fermi_level_per_eV_cm3": 1.4e+21}}, "band_at_the_fermi_surface": {"slope_over_the_undoped_band's": 0.99, "with_only_the_seven_nearest_put_down_to_the_array": 0.99, "with_the_array's_own_slowing": 0.99, "weight_kept_percent": 99, "on_the_dopant_percent": 0.6, "mostly_in_its_shell": "s", "on_the_replaced_atom_when_undoped_percent": 0.7}, "scattering_potential_for_electrons_eV_ang3": 22.0}, "no_result": {"HSE06": "It wasn't run in this cell."}, "agreement": "The methods agree on the number of free carriers. At the undoped lattice the gap widens in r²SCAN, TASK and LAK. Against the rigid bands', the optical mass changes by no more than 8% in r²SCAN, TASK and LAK."}, "run_times": ["PBEsol relaxation of a doped cell in VASP, 6 runs (72 atoms): 380 to 958 s each on 8 vCPUs (AMD EPYC).", "r²SCAN relaxation of a doped cell in VASP, 3 runs (72 to 144 atoms): 1,940 to 6,626 s each on 32 vCPUs (AMD EPYC).", "r²SCAN bands of the doped cell in VASP (144 atoms): 2,626 s on 32 vCPUs (Intel Xeon).", "r²SCAN bands of the undoped cell in VASP (144 atoms): 1,694 s on 32 vCPUs (AMD EPYC).", "r²SCAN bands of the undoped cell with carriers in a uniform background in VASP (144 atoms): 1,873 s on 32 vCPUs (Intel Xeon).", "TASK bands of the doped cell in VASP (144 atoms): 4,104 s on 32 vCPUs (AMD EPYC).", "TASK bands of the undoped cell in VASP (144 atoms): 2,910 s on 32 vCPUs (Intel Xeon).", "TASK bands of the undoped cell with carriers in a uniform background in VASP (144 atoms): 2,340 s on 32 vCPUs (AMD EPYC).", "LAK bands of the doped cell in VASP (144 atoms): 2,034 s on 32 vCPUs (AMD EPYC).", "LAK bands of the undoped cell in VASP (144 atoms): 3,335 s on 32 vCPUs (AMD EPYC).", "LAK bands of the undoped cell with carriers in a uniform background in VASP (144 atoms): 2,055 s on 32 vCPUs (AMD EPYC).", "r²SCAN stress of the doped cell in VASP (144 atoms): 4,398 s on 32 vCPUs (AMD EPYC).", "r²SCAN stress of the undoped cell in VASP (144 atoms): 1,878 s on 32 vCPUs (Intel Xeon)."]}